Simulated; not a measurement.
{"material": "amorphous Ge₅S₇₁Se₂₄", "nominal_atomic_percent": {"Ge": 5.0, "S": 71.0, "Se": 24.0}, "how_its_cells_were_made": "A learned potential (a NEP) cooled 6 melts of about 100 atoms (starting temperature 1200 K) at 0.7 K/ps, under 0.3 GPa, and another, PET-MAD, annealed them. VASP, in r²SCAN+rVV10 without spin, then relaxed each glass's atoms and volume at 0 K. The melts were cooled under a load, which was chosen to bring six trial glasses near their measured densities. So fast a quench leaves more disorder than a real glass has, and the composition may really crystallise or unmix.", "cells": 6, "density": {"method": "The volume that VASP's r²SCAN+rVV10 gave after the learned potential's quench.", "known_error": "It was about 4% under the measured density in 32 chalcogenide glasses and films.", "g_per_cm3": 2.65}, "thermal_conductivity": {"method": "Calculated by the harmonic theory of Allen and Feldman, in r²SCAN+rVV10 without spin, by our plane-wave PAW DFT code. That relaxed each cell's atoms again at its volume, to 0.003 eV/Å, and found its force constants by perturbation theory, at 300 eV and Γ. They were interpolated to 4×4×4 wavevectors, with the long-ranged forces of the Born charges. A mode's diffusivity sums its couplings to the others by the heat flux, and we gave that sum's delta function a Gaussian's standard deviation of 0.55 to 0.58 meV, which is four spacings of the lower half of the modes. The modes have Bose–Einstein statistics, and the structure is frozen at every temperature. Anharmonicity, the long free paths of sound waves, any electrons' heat and a film's interfaces are left out.", "known_error": "It usually reads low, and it failed its check on changes. For about 35 chalcogenide glasses and films at room temperature, it gave a median of about 0.75 of the measured value, and 0.6 to 1.15 for eight in ten. Most bulk selenides read about 0.7, as did Ge₂Sb₂Te₅, the best-measured film, while one laboratory's films and two Te-rich glasses mostly read high. It followed the changes among bulk Ge–Ga–Se glasses, but among like tellurides it did worse than assuming none. Other temperatures are unchecked, and many such glasses soften or crystallise below 600 K.", "numerical_tests": "In tests on about ten chalcogenide cells, another k-point moved the value at 300 K by up to 4%, and the recommended 500 eV by about 1% at most. Leaving out the Born charges' forces lowered it by 2 to 6%. VASP's force constants, with our own sum, gave 7% more in one cell. Twice the atoms moved GeSe₂'s by −1 ± 3%.", "at_300_k_w_per_m_k": 0.135, "its_standard_error_over_the_cells": 0.005, "by_cell_at_300_k_w_per_m_k": {"1": 0.13, "2": 0.117, "3": 0.137, "4": 0.128, "5": 0.154, "6": 0.145}, "thermal_diffusivity_at_300_k_mm2_per_s": 0.104, "by_temperature_w_per_m_k": {"100 K": 0.122, "150 K": 0.129, "200 K": 0.132, "250 K": 0.134, "300 K": 0.135, "400 K": 0.136, "500 K": 0.137, "600 K": 0.137}}, "minimum_thermal_conductivity": {"method": "Cahill and Pohl's formula, for comparison, with the speeds of sound from Voigt's averages of VASP's r²SCAN+rVV10 elastic constants. For those a learned potential proposed how the ions follow a strain.", "known_error": "It reads high. For about 35 chalcogenides, the value at 300 K was a median 1.3 times the measured one, and 1.1 to 2.1 for eight in ten. Such cells' Young's moduli average about 14% under the measured ones, so the speeds are probably a little low.", "longitudinal_and_transverse_speeds_km_per_s": [2.32, 1.23], "at_300_k_w_per_m_k": 0.28, "at_high_temperature_w_per_m_k": 0.29}, "thermodynamics": {"method": "Our harmonic sums over the same r²SCAN+rVV10 modes of our DFT code, at constant volume.", "known_error": "They weren't checked against measurements. They leave out anharmonicity, expansion, the glass transition and the configurational entropy.", "heat_capacity_j_per_g_k": {"100 K": 0.309, "150 K": 0.389, "200 K": 0.439, "250 K": 0.471, "300 K": 0.492, "400 K": 0.515, "500 K": 0.527, "600 K": 0.534}, "vibrational_entropy_at_300_k_j_per_k_and_mole_of_atoms": 35.5, "zero_point_energy_mev_per_atom": 38.4}, "vibrations": {"method": "Our sums over the same harmonic r²SCAN+rVV10 modes and Allen–Feldman diffusivities of our DFT code, with the cells pooled. A participation ratio is 1 where all atoms share a mode's energy equally.", "known_error": "They weren't checked against measurements. In four cells of various glasses, VASP's wavenumbers agreed within about 5 cm⁻¹ (root mean square). So small a cell describes the lowest band poorly, and overstates a localised mode's participation ratio.", "columns": ["per cent of the modes", "their mean diffusivity in mm²/s", "per cent of the conductivity at 300 K", "their mean participation ratio at Γ", "per cent of the infrared intensity at Γ, by the Born charges of every cell"], "by_wavenumber_per_cm": {"0 to 50": [15.8, 0.296, 50.3, 0.41, 0.6], "50 to 100": [18.0, 0.157, 30.3, 0.41, 1.8], "100 to 150": [12.1, 0.086, 10.9, 0.31, 4.3], "150 to 200": [9.8, 0.046, 4.6, 0.19, 7.2], "200 to 250": [8.6, 0.018, 1.5, 0.1, 7.3], "250 to 300": [4.5, 0.008, 0.3, 0.06, 4.9], "300 to 350": [7.0, 0.009, 0.6, 0.06, 16.6], "350 to 400": [9.9, 0.013, 1.1, 0.08, 35.8], "400 to 450": [5.9, 0.004, 0.2, 0.05, 11.7], "450 to 500": [7.3, 0.004, 0.2, 0.05, 8.1], "500 to 550": [0.9, 0.001, 0.0, 0.02, 1.4], "550 to 600": [0.1, 0.0, 0.0, 0.02, 0.2], "600 to 650": [0.1, 0.0, 0.0, 0.02, 0.1]}}, "dielectric_response": {"method": "Perturbation theory in r²SCAN+rVV10 by our DFT code, on one shifted k-point, with the ions' part from the harmonic modes at Γ. One soft mode can dominate that part in a cell, so these are medians over every cell.", "known_error": "These weren't checked against measurements, and defect levels in a quenched cell's gap can inflate them. In 99 chalcogenide cells the electronic constant was a median 6% above that of a method in VASP, and the static one 9%.", "electronic_dielectric_constant": 5.01, "static_dielectric_constant": 5.54, "mean_born_charges_e": {"Ge": 2.35, "S": -0.2, "Se": 0.09}}, "run_times": ["r²SCAN+rVV10 relaxation, perturbation theory with a field and Allen–Feldman sums in our DFT code, 6 runs (100 atoms): 549 to 876 s each on 16 vCPUs (AMD EPYC)."]}